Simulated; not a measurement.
{"material": "amorphous Sc₂O₃", "defect": "N in place of O", "method": "These results are calculated by density functional theory, in the hybrid HSE06 unless a key names another functional. The film is modelled by 6 periodic cells, with no surface, which were chosen from 11 for a low energy and a wide gap. First the learned potential PET-MAD-S 1.6 quenched them from the melt at about 300 K/ps, with springs to keep hot anions from pairing. r²SCAN then aged each by keeping whichever of over 100 local disturbances lowered it, and r²SCAN+rVV10 relaxed it to zero stress. Plain r²SCAN then relaxed its atoms once more. Each site is a random O atom of a cell. The film only relaxes about the defect, and isn't melted or annealed with it, so an impurity that was there during growth may be bonded otherwise. Our plane-wave PAW DFT code relaxed each charge at fixed volume and spin, first in r²SCAN (500 eV) from distorted starts and from the neighbouring charges' structures, and then in HSE06 (450 eV) from the best of those, at Γ. Spin–orbit coupling and zero-point motion are left out. Charged cells have Kumagai and Oba's correction, and vertical levels that of Gake et al., both in our own code, with the film's dielectric constants from perturbation theory in r²SCAN, at Γ in one to three of its cells.", "known_error": "In our tests, mostly on vacancies, H and main-group guests in oxides and nitrides, a site's thermodynamic level in HSE06 moved by 0.05 eV in VASP at the same structures (root mean square), by 0.2 in a cell four times as large, and by 0.2 with 60% more starts, which moved a mean of six sites by 0.1. Most hardly moved, and a few by 1 eV or more. Those starts moved HSE06's vertical levels by 0.4 eV, and formation energies in both HSE06 and r²SCAN by 0.2, apart from two sites in Si₃N₄. Where we compared them, HSE06's gaps of such cells lay from about 1.5 eV under measured ones (SiO₂ and AlN) to about 1 over (Nb₂O₅), so whether a level near an edge is in a real film's gap isn't settled.", "check_against_measurements": "In HSE06, eleven vertical levels in amorphous oxides were 0.9 eV from measured absorption, photoemission and detrapping energies (root mean square), which misses our bar of 0.6, though an absorption also has the attraction that these leave out. The error in a change was 1.2 eV, against 2.1 for predicting none. HSE06's thermodynamic levels in two silicate glasses failed against redox potentials in melts: under 80% of pairs were in order, and changes were worse than predicting none. A melt compensates each charge and these cells don't, and the errors follow the defect's charge, by about 1 eV for each unit.", "definitions": "A level is the Fermi level at which two relaxed charges are equal in energy, whatever barrier lies between them. A vertical level keeps the atoms of its first charge, and has no attraction between electron and hole. Each method's edges are its own highest filled and lowest empty levels of the same cell with nothing added. They can be tail states, and they and the film's own traps can lie on the miscoordinated atoms that a fast quench leaves. U is the level at which a charge gains an electron less that at which it loses one. It is given only at sites where every carrier is on or beside the defect, so its mean needn't be the difference of the mean levels. A carrier counts as spread if under about half of it lies in a sphere of 15 atoms' volume. So small a cell can't hold a shallow, hydrogen-like state. A state with no unpaired electron is spin-restricted. Each method has its own state of each charge, which is the lowest that it found, except that one with a spread carrier has to be 0.7 eV lower to count, and one with a carrier trapped elsewhere 0.5 eV. Charges that weren't tried can be lower, as the film itself can trap further carriers. A bond is any contact within 0.45 Å of the covalent radii's sum that no third atom bridges at over 80°. Formation energies have the Fermi level at the method's own valence edge, and exchange atoms with N₂ molecules and O₂ molecules. They leave out what the glass itself gained, where undoing the defect shows a gain. An atom's spin or share is that in its Voronoi cell.", "charges_tried": ["+1", "0", "−1"], "site": "2 of 6", "place_angstrom": [3.67, 1.61, 2.14], "bonds_of_the_O_that_was_there_in_r2scan": "Sc at 2.00, Sc at 2.08, Sc at 2.09, Sc at 2.34 Å", "the_host_cells_atoms_by_number_of_bonds_in_r2scan": {"O": {"3": 11, "4": 45, "5": 7}, "Sc": {"5": 8, "6": 30, "7": 4}}, "structure_before_relaxing_made_from_the_r2scan_host": {"lattice_angstrom": [[10.679, -0.24, -0.028], [-0.235, 10.701, 0.098], [-0.025, 0.101, 10.913]], "positions_angstrom": {"O1": [5.92, 8.95, 7.25], "O2": [6.5, 0.96, 1.56], "O3": [4.73, 3.15, 10.09], "O4": [3.81, 9.25, 5.46], "O5": [9.81, 4.94, 9.51], "O6": [1.84, 2.61, 9.66], "O7": [7.62, 6.35, 4.8], "O8": [2.94, 4.02, 7.15], "O9": [4.9, 6.62, 2.49], "O10": [10.43, 7.69, 9.77], "O11": [0.27, 3.4, 7.5], "O12": [9.78, 7.19, 1.46], "O13": [8.66, 9.43, 6.65], "O14": [5.4, 3.87, 2.18], "O15": [4.37, 1.11, 4.86], "O16": [0.79, 4.89, 5.34], "O17": [3.0, 8.47, 8.51], "O18": [10.64, 4.6, 1.45], "O19": [6.37, 9.04, 4.39], "O20": [2.04, 5.55, 9.33], "O21": [6.69, 1.15, 6.98], "O22": [1.56, 1.5, 5.84], "O23": [7.28, 8.79, 1.49], "O24": [6.85, 0.42, 9.81], "O25": [7.48, 5.99, 2.14], "O26": [5.34, 8.42, 10.46], "O27": [2.29, 5.14, 2.94], "O28": [6.1, 3.7, 5.0], "O29": [8.24, 4.05, 6.85], "O30": [1.29, 0.36, 8.32], "O31": [7.5, 6.68, 7.44], "O32": [1.8, 9.59, 10.68], "O33": [0.9, 9.57, 5.97], "O34": [9.41, 0.89, 8.47], "O35": [2.54, 3.85, 0.85], "O36": [9.06, 3.63, 4.31], "O37": [9.48, 1.37, 5.72], "O38": [9.7, -0.19, 11.23], "O39": [3.92, 1.31, 7.78], "O40": [8.08, 3.59, 1.12], "O41": [8.03, 8.69, 9.21], "O42": [1.45, 1.08, 0.92], "O43": [2.27, 7.43, 3.95], "O44": [7.36, 2.96, 9.67], "O45": [1.53, 10.26, 3.21], "O46": [9.19, 9.48, 3.32], "O47": [4.82, 6.32, 5.17], "O48": [4.97, 6.29, 7.97], "O49": [2.33, 6.69, 6.5], "O50": [10.19, 6.74, 4.07], "O51": [10.32, 6.41, 6.93], "O52": [7.57, 6.5, 10.36], "O53": [10.01, 2.49, 10.49], "O54": [8.98, 1.26, 2.2], "O55": [6.88, 1.05, 4.25], "O56": [2.14, 6.92, 0.93], "O57": [4.33, 9.41, 2.17], "O58": [0.57, 2.4, 3.29], "O59": [5.45, 3.69, 7.64], "O60": [4.99, 5.65, 10.79], "O61": [4.11, 0.42, 10.58], "O62": [3.42, 3.53, 4.47], "Sc63": [9.56, 3.13, 2.46], "Sc64": [4.39, 2.8, 6.05], "Sc65": [9.19, 6.71, 8.6], "Sc66": [9.34, 5.32, 5.41], "Sc67": [2.61, 10.26, 1.5], "Sc68": [2.02, 2.23, 7.72], "Sc69": [4.03, 4.77, 8.87], "Sc70": [5.4, 2.01, 3.08], "Sc71": [3.97, 7.75, 6.91], "Sc72": [6.36, 5.16, 6.64], "Sc73": [5.76, 1.93, 8.77], "Sc74": [3.26, 2.12, 0.15], "Sc75": [9.01, 8.55, 0.05], "Sc76": [5.55, 10.08, 0.5], "Sc77": [1.72, 7.7, 9.99], "Sc78": [8.94, 5.42, 0.62], "Sc79": [-0.39, 10.89, 6.84], "Sc80": [1.17, 5.24, 7.44], "Sc81": [2.37, 3.09, 2.8], "Sc82": [7.77, 2.39, 5.55], "Sc83": [7.61, 10.4, 8.22], "Sc84": [6.18, 7.11, 0.94], "Sc85": [0.82, 4.22, 10.56], "Sc86": [7.37, 8.13, 5.98], "Sc87": [0.87, 7.71, 5.48], "Sc88": [8.61, 7.55, 3.05], "Sc89": [3.53, 5.56, 1.33], "Sc90": [5.51, 10.53, 5.68], "Sc91": [6.29, 7.58, 8.94], "Sc92": [2.85, 10.33, 9.07], "Sc93": [9.14, 3.12, 8.57], "Sc94": [0.04, 0.42, 2.34], "Sc95": [6.23, 3.95, 0.29], "Sc96": [0.89, 6.57, 2.48], "Sc97": [4.29, 8.16, 3.73], "Sc98": [7.44, 10.43, 3.02], "Sc99": [6.1, 5.31, 3.58], "Sc100": [2.54, -0.04, 4.89], "Sc101": [2.83, 5.45, 4.86], "Sc102": [0.22, 2.91, 5.29], "Sc103": [8.21, 1.5, 0.21], "Sc104": [0.36, 1.0, 10.06], "N105": [3.67, 1.61, 2.14]}}, "gap_in_hse06_ev": 5.66, "gap_in_r2scan_ev": 4.41, "levels": [{"charges": "+1/0", "above_valence_edge_in_hse06_ev": 2.41, "below_conduction_edge_in_hse06_ev": 3.25, "above_valence_edge_in_r2scan_ev": 1.58}, {"charges": "0/−1", "above_valence_edge_in_hse06_ev": 2.17, "below_conduction_edge_in_hse06_ev": 3.5, "above_valence_edge_in_r2scan_ev": 1.44}, {"charges": "+1/−1", "above_valence_edge_in_hse06_ev": 2.29, "below_conduction_edge_in_hse06_ev": 3.38, "above_valence_edge_in_r2scan_ev": 1.51}], "vertical_levels": [{"from_charge": "0", "to_charge": "+1", "above_valence_edge_in_hse06_ev": 0.23, "below_conduction_edge_in_hse06_ev": 5.44}, {"from_charge": "0", "to_charge": "−1", "above_valence_edge_in_hse06_ev": 3.32, "below_conduction_edge_in_hse06_ev": 2.34}, {"from_charge": "−1", "to_charge": "0", "above_valence_edge_in_hse06_ev": 1.02, "below_conduction_edge_in_hse06_ev": 4.64}], "u_by_charge_in_hse06_ev": {"0": -0.24}, "states_in_hse06": [{"charge": "+1", "unpaired_electrons": 0, "carriers": "on or beside the defect", "lowest_of_the_charges_tried_at_fermi_levels": "below 2.29 eV", "formation_energy_in_hse06_ev": 3.28, "formation_energy_in_r2scan_ev": 4.02, "correction_included_in_hse06_ev": 0.08, "bonds_of_the_added_N": "O at 1.48, Sc at 2.14, Sc at 2.15, Sc at 2.16, Sc at 2.26 Å", "new_bonds_between_anions": ["O42–N105 at 1.48 Å"], "other_minima": [{"uncorrected_energy_over_this_in_hse06_ev": 1.11, "unpaired_electrons": 2}], "unpaired_electrons_tried_in_either_method": [0, 2], "starts": {"HSE06": 2, "r²SCAN": 14}, "largest_force_ev_per_angstrom": 0.008, "relaxed_positions_of_atoms_that_moved_over_0.15_angstrom": {"O6": [1.83, 2.39, 9.76], "O32": [1.72, 9.73, 10.62], "O38": [10.1, -0.34, 11.4], "O42": [2.04, 1.33, 1.44], "O45": [1.46, 10.07, 3.16], "O56": [2.15, 7.07, 0.95], "Sc67": [2.65, 10.06, 1.5], "Sc70": [5.24, 1.9, 3.03], "Sc74": [3.41, 2.14, 0.11], "Sc81": [2.25, 3.18, 2.76], "Sc94": [-0.05, 0.28, 2.5], "Sc104": [0.3, 0.9, 9.91], "N105": [3.33, 1.44, 2.15]}}, {"charge": "0", "unpaired_electrons": 1, "carriers": "on or beside the defect", "formation_energy_in_hse06_ev": 5.69, "formation_energy_in_r2scan_ev": 5.6, "bonds_of_the_added_N": "Sc at 2.08, Sc at 2.15, Sc at 2.16, Sc at 2.33 Å", "atoms_with_most_spin": [{"atom": "N105", "spin": 0.83}], "unpaired_electrons_tried_in_either_method": [1], "starts": {"HSE06": 1, "r²SCAN": 13}, "largest_force_ev_per_angstrom": 0.018}, {"charge": "−1", "unpaired_electrons": 0, "lowest_of_the_charges_tried_at_fermi_levels": "above 2.29 eV", "formation_energy_in_hse06_ev": 7.86, "formation_energy_in_r2scan_ev": 7.04, "correction_included_in_hse06_ev": 0.09, "bonds_of_the_added_N": "Sc at 1.97, Sc at 2.06, Sc at 2.08, Sc at 2.18 Å", "unpaired_electrons_tried_in_either_method": [0], "starts": {"HSE06": 1, "r²SCAN": 7}, "largest_force_ev_per_angstrom": 0.02, "relaxed_positions_of_atoms_that_moved_over_0.15_angstrom": {"O32": [1.96, 9.56, 10.7], "O61": [4.23, 0.51, 10.38]}}]}